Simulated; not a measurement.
{"formula": "FeCo2Pt8", "space_group": "C2/m", "property": "magnetic ground state among collinear orders", "method": {"name": "r²SCAN", "program": "dft", "known_error": "On metals of V to Ni other than oxides and halides in our tests, it told rightly whether a magnet has a net moment or is an antiferromagnet in 82 of 96, made strong magnets' net moments 14% too large on average, and gave moments to 13 of 22 that have no magnetic order. Its competing phases and elements may have used any of our builds. Put on one zero, their energies agreed within 0.13 meV per atom in nine of ten, but about one magnetic run in fifty ended in another state."}, "notes": ["The moments are spins alone, and a site's is that within a sphere whose radius is about 0.4 of its atom's shortest bond.", "A label such as Pt1 counts that element's sites, in the structure's order.", "The values with spin–orbit coupling rest on a further run, with no atom moved and the spins started along c. All the others leave it out.", "Moments that are too large can reverse the polarisation's sign, as they do in iron.", "r²SCAN puts the magnetic metals Cr, Fe and Co too low in energy beside many of their compounds, so one that has been made can seem unstable, most of all where that element is among its competing phases.", "In our tests r²SCAN made most magnetic metals' net moments too large, a few by over half. A weak moment can be several times too large, and even a large one may not be real."], "caution": "Some of these results are doubtful; see the notes after them.", "structure": {"cell": {"a": 13.941, "b": 3.883, "c": 6.082, "beta": 105.09}, "sites": [["Fe", "2a", 0, 0, 0], ["Co", "4i", 0.2737, 0, 0.3682], ["Pt", "4i", 0.0971, 0, 0.452], ["Pt", "4i", 0.181, 0, 0.9165], ["Pt", "4i", 0.3601, 0, 0.8094], ["Pt", "4i", 0.4533, 0, 0.2697]], "relaxed_in": "r²SCAN", "starting_structure": "a calculated one from the Alexandria database"}, "values": {"magnetic_order": "ferromagnetic", "kind_of_order_is_decided_in_this_method": true, "net_moment_μB_per_formula_unit": 10.28, "magnetisation_T": 0.75, "site_moments_μB": {"Fe": 3.49, "Co": 2.26, "Pt1": 0.32, "Pt2": 0.35, "Pt3": 0.36, "Pt4": 0.31}, "spin_polarisation_at_fermi_level_percent": -28, "with_spin_orbit": {"sizes_of_spin_moments_μB": {"Fe": 3.46, "Co": 2.24, "Pt": 0.31}, "net_spin_moment_μB_per_formula_unit": 10.0}, "without_it_on_the_same_k_points": {"sizes_of_spin_moments_μB": {"Fe": 3.48, "Co": 2.26, "Pt": 0.34}, "net_spin_moment_μB_per_formula_unit": 10.23}, "list_of_orders": [{"order": "parallel spins", "energy_meV_per_magnetic_atom": 0}, {"order": "spins opposed in 1/4 of the Co–Co pairs at 2.71 Å, none of the Co–Fe pairs at 3.89 Å and 1/4 at 4.73 Å", "energy_meV_per_magnetic_atom": 51}, {"order": "spins opposed in none of the Co–Co pairs at 2.71 Å, half of the Co–Fe pairs at 3.89 Å and half at 4.73 Å", "energy_meV_per_magnetic_atom": 53}, {"order": "spins opposed in all of the Co–Co pairs at 2.71 Å, all of the Co–Fe pairs at 3.89 Å and none at 4.73 Å", "energy_meV_per_magnetic_atom": 73}, {"order": "Co opposed to Fe (spins opposed in none of the Co–Co pairs at 2.71 Å, all of the Co–Fe pairs at 3.89 Å and all at 4.73 Å)", "energy_meV_per_magnetic_atom": 78}]}, "ground_state": {"method": "r²SCAN", "program": "dft", "energy_above_hull_meV_per_atom": 34}, "notes_on_the_results": {"notes": ["By their coarse meshes of k-points, the list's energies can be several meV off.", "The polarisation is averaged over about 0.1 eV, and is negative since it favours the minority spin.", "This is the lowest state found from 16 collinear starts. The list's distances and energies, per Fe or Co atom, are from rougher runs with fewer k-points, on the structure relaxed from parallel spins. With the two compared states relaxed and with the full k-points, the best other state (spins opposed in none of the Co–Co pairs at 2.71 Å, half of Co–Fe at 3.89 Å and half at 4.73 Å) lies 50 meV per Fe or Co atom higher. The list leaves out further states, from +68 up."]}}